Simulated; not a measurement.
{"formula": "Mg5TiZn6", "space_group": "Cmmm", "property": "relaxed structure and formation energy", "method": {"name": "r²SCAN", "program": "dft", "known_error": "On alloys and other crystals with few anions or none in our tests, it missed measured formation enthalpies by 0.05 eV per atom and volumes by 1.5% on average. Its competing phases and elements may have used any of our builds. Put on one zero, their energies agreed within 0.13 meV per atom in nine of ten, but about one magnetic run in fifty ended in another state."}, "notes": ["A learned potential took the relaxation's first steps, and DFT finished it. No distortion of lower symmetry was looked for, except any that an order of spins or orbitals brings, so the crystal may be unstable against one.", "The hull is built from a list of measured and predicted phases of these elements, in the same method. Most of those were relaxed by a learned potential and then loosely by DFT, which in a few left the potential's cell as it was.", "In our tests the cohesive energies of 22 transition metals missed by 0.4 eV per atom on average, and a compound carries its elements' errors in proportion.", "The states at the Fermi level are averaged over about 0.1 eV.", "A label such as Mg1 counts that element's sites, in the structure's order.", "The formation energy is relative to hcp Mg, ω-Ti (lower in r²SCAN than its usual form) and hcp Zn.", "Our list of phases has no other structure of this formula, so none was compared."], "values": {"formation_energy_eV_per_atom": -0.091, "energy_above_hull_meV_per_atom": 64, "cohesive_energy_eV_per_atom": 1.93, "band_gap_eV": 0.0, "states_at_fermi_level_per_eV_per_atom": 0.37, "unenhanced_sommerfeld_coefficient_mJ_per_K2_per_mol_of_atoms": 0.88, "density_g_per_cm3": 4.62, "volume_Å3_per_atom": 16.84, "magnetic_order": "none", "dimensions_of_bonding": 3, "is_polar": false, "nearest_neighbours_Å": {"Ti–Zn": 2.72, "Mg–Zn": 2.75}, "neighbours": {"Mg1": "8 Zn (4 at 2.79 and 4 at 2.80 Å) and 4 Mg at 3.24 Å", "Mg2": "8 Zn (4 at 2.83, 2 at 2.85 and 2 at 2.87 Å) and 6 Mg (2 at 3.10, 2 at 3.24 and 2 at 3.31 Å)", "Mg3": "8 Zn (4 at 2.75, 2 at 2.77 and 2 at 2.85 Å), 2 Ti at 3.17 Å and 4 Mg (2 at 3.24 and 2 at 3.31 Å)", "Ti": "8 Zn (4 at 2.72 and 4 at 2.78 Å) and 4 Mg at 3.17 Å", "Zn1": "6 Mg (2 at 2.77, 2 at 2.79 and 2 at 2.87 Å), 2 Ti at 2.78 Å and 6 Zn (4 at 3.15, 1 at 3.28 and 1 at 3.32 Å)", "Zn2": "1 Ti at 2.72 Å, 7 Mg at 2.75 to 2.85 Å and 5 Zn (2 at 3.15, 1 at 3.17 and 2 at 3.28 Å)"}, "lowest_mixture_of_other_formulas": [{"formula": "MgZn2", "space_group": "P6_3/mmc", "share_of_atoms": 0.5, "formation_energy_eV_per_atom": -0.165, "structure_is_from": "the Materials Project"}, {"formula": "TiZn2", "space_group": "P6_3/mmc", "share_of_atoms": 0.25, "formation_energy_eV_per_atom": -0.29, "structure_is_from": "the Materials Project"}, {"formula": "Mg", "share_of_atoms": 0.25}], "energy_above_that_mixture_meV_per_atom": 64}, "structure": {"cell": {"a": 4.485, "b": 13.635, "c": 6.608}, "sites": [["Mg", "2a", 0, 0, 0], ["Mg", "4i", 0, 0.3285, 0], ["Mg", "4j", 0, 0.336, 0.5], ["Ti", "2d", 0, 0, 0.5], ["Zn", "4l", 0, 0.5, 0.2515], ["Zn", "8n", 0, 0.1621, 0.2603]], "relaxed_in": "r²SCAN", "before_relaxation": {"source": "a calculated one from the Alexandria database", "space_group": "Cmmm", "cell": {"a": 4.441, "b": 13.486, "c": 6.977}, "sites": [["Mg", "2a", 0, 0, 0], ["Mg", "4i", 0, 0.3283, 0], ["Mg", "4j", 0, 0.336, 0.5], ["Ti", "2d", 0, 0, 0.5], ["Zn", "4l", 0, 0.5, 0.2535], ["Zn", "8n", 0, 0.162, 0.2587]]}}, "notes_on_the_results": {"notes": ["Weak moments appear on a coarse mesh of k-points, but not on the finest."]}, "run_times": {"relaxation_and_ground_state": ["The learned potential PET-MAD, first guess at the structure, which DFT may not use (12 atoms): 11 s on 4 vCPUs (AMD EPYC).", "r²SCAN single point, 8 runs (12 atoms): from 10 s (160 k-points, light settings) to 36 s (192 k-points, spin-polarised, light settings) on 4 vCPUs (AMD EPYC), summing to 2.8 min.", "r²SCAN single point, 13 runs: from 8 s (12 atoms, 480 k-points) to 49 s (24 atoms, 240 k-points, spin-polarised) on 16 vCPUs (AMD EPYC), summing to 4.5 min.", "r²SCAN relaxation, 4 runs (12 atoms): from 16 s (432 k-points, 5 steps) to 51 s (192 k-points, spin-polarised, 6 steps) on 16 vCPUs (AMD EPYC), summing to 2.1 min.", "r²SCAN single point with band energies (12 atoms, 216 k-points, bands at 214 k-points): 14 s on 16 vCPUs (AMD EPYC).", "Together these used 2.0 vCPU-hours."]}}